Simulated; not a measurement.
{"formula": "AgFeSe2", "space_group": "I-42d", "property": "relaxed structure and ground state", "method": {"name": "HSEsol", "program": "dft", "in_general": "The crystal is relaxed with density functional theory in a plane-wave PAW code, using HSEsol, a hybrid of PBEsol with a quarter of exact exchange at short range, with spin. DFT starts from a learned potential's guess (PET-MAD or PET-OMat) where that lies near the starting structure, and from the starting structure too where the guess goes far. A few collinear magnetic orders are tried wherever a moment survives, and the relaxation keeps the starting symmetry unless such an order lowers it. All this is at 0 K, for perfectly ordered crystals, without zero-point energy, spin–orbit coupling, a Hubbard U or long-range dispersion forces. Here r²SCAN relaxes each crystal first and searches its magnetic orders. HSEsol then relaxes it again on a coarser k-mesh, and its energy is corrected to the usual mesh by the change that r²SCAN shows between the two. In HSE06, where we tested it, that leaves an error of about 2 meV per atom in an insulator, and up to 20 in a metal. Where both functionals give a crystal no moments and a gap of over 0.15 eV, and r²SCAN shows that the coarser mesh displaces its structure, that is corrected in the same way.", "caveats": ["HSEsol keeps HSE06's screening length, which HSE06's authors chose partly by its agreement with 13 solids' measured band gaps, and this crystal may have been among them."]}, "caution": "Some of these results are doubtful; see the notes after them.", "structure": {"cell": {"a": 5.88, "c": 10.92}, "sites": [["Ag", "4a", 0, 0, 0], ["Fe", "4b", 0, 0, 0.5], ["Se", "8d", 0.2863, 0.25, 0.125]], "relaxed_in": "HSEsol", "starting_structure": "a calculated one from the Alexandria database", "before_relaxation": {"space_group": "I-42d", "cell": {"a": 5.92, "c": 11.084}, "sites": [["Ag", "4a", 0, 0, 0], ["Fe", "4b", 0, 0, 0.5], ["Se", "8d", 0.2869, 0.25, 0.125]]}}, "values": {"volume_Å3_per_atom": 23.6, "density_g_per_cm3": 5.66, "formation_energy_eV_per_atom": -0.362, "band_gap_eV": 1.57, "least_direct_gap_eV": 1.72, "magnetic_order": "antiferromagnetic", "net_spin_moment_μB_per_formula_unit": 0.0, "largest_atomic_spin_moment_μB": 3.68}, "notes_on_the_results": {"notes": ["Relaxed AgFeSe₂: space group I-42d, 8 atoms in the primitive cell, 23.60 Å³ per atom, 5.66 g/cm³", "Neighbours: Ag has 4 Se at 2.62 Å [AgSe₄ tetrahedron, angles 106 to 117°]. Fe has 4 Se at 2.37 Å [FeSe₄ tetrahedron]. Se has 2 Fe at 2.37 Å (116° apart) and 2 Ag at 2.62 Å.", "Formation energy: −0.362 eV per atom, from fcc Ag (space group Fm-3m), ferromagnetic bcc Fe (space group Im-3m) and trigonal Se (space group P3_121).", "Magnetism: antiferromagnetic, with no net moment. Spins are opposed in all of the Fe–Fe pairs at 4.01 Å. The spins form alternating (001) layers, 2.7 Å apart. The moments within atomic spheres, whose radii are about 0.4 of each atom's shortest bond and so grow with it, are Fe ±3.68 μB. r²SCAN searched the magnetic orders from 11 collinear starts, and its best with opposed spins was then relaxed in HSEsol, as were parallel spins. In HSEsol it lies 377 meV per Fe below them, give or take 80 on these k-meshes. Only one of the two has a gap, so they may differ in the state of their orbitals and not just in the coupling of their spins. So that difference isn't given as the energy between orders. In r²SCAN itself, the best order with opposed spins lies 432 meV per Fe below parallel spins. The parallel state has little or no gap there.", "r²SCAN had relaxed the crystal to 24.02 Å³ per atom.", "In our tests HSE06 gave gaps of over 1 eV to several magnetic chalcogenides of V to Ni that may really be metals. So this one's gap may be false too, and its energy and structure are less sure than usual.", "Band gap (HSEsol): 1.57 eV, indirect, from the zone-boundary point k = (0.5, 0.5, 0) to the zone-boundary point k = (0, 0, 1). The least direct gap is 1.72 eV, at the zone-boundary point k = (0.5, 0.5, 0). On this structure r²SCAN's gap is 0.65 eV, and its least direct gap is 0.93 eV. Here k is in the reciprocal axes of the conventional cell."], "on_the_method": {"caveats": ["In our tests HSE06 gave gaps of over 1 eV to several magnetic chalcogenides of V to Ni that may really be metals. So this one's gap may be false too, and its energy and structure are less sure than usual."]}}, "run_times": {"this_calculation": ["The learned potential PET-OMat, first guess at the structure, which DFT may not use (8 atoms): 9 s on 4 vCPUs (AMD EPYC).", "r²SCAN single point, 16 runs (8 atoms): from 8 s (200 k-points, light settings) to 33 s (432 k-points, spin-polarised) on 4 vCPUs (AMD EPYC), summing to 3.9 min.", "r²SCAN single point, 4 runs (16 atoms, spin-polarised, light settings): from 16 s (100 k-points) to 37 s (108 k-points) on 16 vCPUs (AMD EPYC), summing to 94 s.", "r²SCAN relaxation, 2 runs (8 atoms, spin-polarised, 5 steps): 9 s (5×5×5 k-mesh) and 10 s (200 k-points) on 16 vCPUs (AMD EPYC).", "HSEsol single point, 4 runs (8 atoms, 75 k-points, spin-polarised): 1.9 to 5.6 min each on 16 vCPUs, summing to 14 min.", "PBEsol+U single point (8 atoms, 16 k-points, spin-polarised): 5 s on 4 vCPUs (AMD EPYC).", "PBEsol+U single point, 3 runs (8 atoms, 16 k-points, spin-polarised): 6 to 26 s each on 4 vCPUs (AMD EPYC), summing to 40 s.", "PBEsol+U search for the lowest filling of the orbitals (8 atoms, 16 k-points, spin-polarised, light settings): 98 s on 4 vCPUs (AMD EPYC).", "HSEsol relaxation, 2 runs (8 atoms, 75 k-points, spin-polarised, 4 steps): 7.6 to 8.1 min each on 16 vCPUs (Intel Xeon).", "r²SCAN single point (8 atoms, 200 k-points, spin-polarised): 37 s on 4 vCPUs (AMD EPYC).", "r²SCAN single point with band energies (8 atoms, 200 k-points, bands at 98 k-points, spin-polarised): 16 s on 16 vCPUs (AMD EPYC).", "r²SCAN single point with band energies (8 atoms, 200 k-points, bands at 18 k-points, spin-polarised): 20 s on 4 vCPUs (AMD EPYC).", "HSEsol single point with band energies (8 atoms, 75 k-points, bands at 5 k-points, spin-polarised): 4.2 min on 16 vCPUs (Intel Xeon).", "Together these used 10 vCPU-hours."]}}